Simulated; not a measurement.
{"formula": "Re4Si7", "space_group": "Cm", "property": "relaxed structure and ground state", "method": {"name": "revPBE+D3", "program": "dft", "in_general": "The crystal is relaxed with density functional theory in a plane-wave PAW code, using revPBE+D3, with spin. That is revPBE, a GGA functional, with the D3(BJ) correction for dispersion forces. DFT starts from a learned potential's guess (PET-MAD or PET-OMat) where that lies near the starting structure, and from the starting structure too where the guess goes far. A few collinear magnetic orders are tried wherever a moment survives, and the relaxation keeps the starting symmetry unless such an order lowers it. All this is at 0 K, for perfectly ordered crystals, without zero-point energy, spin–orbit coupling or a Hubbard U.", "caveats": ["The semiconductor called ReSi₂ lacks an eighth of that Si. This is Re₄Si₇, with those vacancies ordered."]}, "structure": {"cell": {"a": 22.875, "b": 3.105, "c": 8.246, "beta": 92.45}, "sites": [["Re", "2a", 0, 0, 0], ["Re", "2a", 0.1167, 0, 0.8589], ["Re", "2a", 0.2455, 0, 0.74], ["Re", "2a", 0.3714, 0, 0.6066], ["Re", "2a", 0.4965, 0, 0.4805], ["Re", "2a", 0.6222, 0, 0.3675], ["Re", "2a", 0.7462, 0, 0.256], ["Re", "2a", 0.8705, 0, 0.113], ["Si", "2a", 0.038, 0, 0.284], ["Si", "2a", 0.0776, 0, 0.5746], ["Si", "2a", 0.174, 0, 0.1241], ["Si", "2a", 0.2035, 0, 0.4505], ["Si", "2a", 0.3288, 0, 0.3128], ["Si", "2a", 0.3428, 0, 0.8906], ["Si", "2a", 0.4525, 0, 0.1857], ["Si", "2a", 0.5297, 0, 0.7785], ["Si", "2a", 0.583, 0, 0.0737], ["Si", "2a", 0.6634, 0, 0.6739], ["Si", "2a", 0.7601, 0, 0.9704], ["Si", "2a", 0.7895, 0, 0.5446], ["Si", "2a", 0.9151, 0, 0.4126], ["Si", "2a", 0.9259, 0, 0.7884]], "relaxed_in": "revPBE+D3", "starting_structure": "a calculated one from the Materials Project", "before_relaxation": {"space_group": "Cm", "cell": {"a": 23.299, "b": 3.159, "c": 8.344, "beta": 92.85}, "sites": [["Re", "2a", 0, 0, 0], ["Re", "2a", 0.1162, 0, 0.8603], ["Re", "2a", 0.2461, 0, 0.7404], ["Re", "2a", 0.3714, 0, 0.6063], ["Re", "2a", 0.4967, 0, 0.479], ["Re", "2a", 0.6219, 0, 0.3702], ["Re", "2a", 0.746, 0, 0.2569], ["Re", "2a", 0.8705, 0, 0.114], ["Si", "2a", 0.0378, 0, 0.2848], ["Si", "2a", 0.0777, 0, 0.5751], ["Si", "2a", 0.1742, 0, 0.1253], ["Si", "2a", 0.2032, 0, 0.4507], ["Si", "2a", 0.3285, 0, 0.3119], ["Si", "2a", 0.3433, 0, 0.8905], ["Si", "2a", 0.4525, 0, 0.1844], ["Si", "2a", 0.5306, 0, 0.7798], ["Si", "2a", 0.5824, 0, 0.0745], ["Si", "2a", 0.6639, 0, 0.6784], ["Si", "2a", 0.7619, 0, 0.9712], ["Si", "2a", 0.7896, 0, 0.5455], ["Si", "2a", 0.9153, 0, 0.4139], ["Si", "2a", 0.9261, 0, 0.7871]]}}, "values": {"volume_Å3_per_atom": 13.3, "density_g_per_cm3": 10.69, "formation_energy_eV_per_atom": -0.598, "band_gap_eV": 0.0, "magnetic_order": "none"}, "notes_on_the_results": {"notes": ["Relaxed Re₄Si₇: space group Cm, 22 atoms in the primitive cell, 13.30 Å³ per atom, 10.69 g/cm³", "Neighbours: Re1, Re3, Re4 and Re7 have 8 Si at 2.38 to 2.57 Å and 4 Re at 2.96 to 3.14 Å. Re2 and Re5 have 8 Si at 2.45 to 2.59 Å and 4 Re at 2.96 to 3.14 Å. Re6 has 10 Si at 2.50 to 2.84 Å and 4 Re (1 at 3.02, 1 at 3.06 and 2 at 3.10 Å). Re8 has 9 Si at 2.46 to 3.01 Å and 4 Re (2 at 3.10, 1 at 3.12 and 1 at 3.14 Å). Si1, Si4 and Si9 have 5 Re at 2.46 to 2.55 Å and 5 Si at 2.53 to 2.75 Å. Si2 has 5 Re (1 at 2.47, 2 at 2.52 and 2 at 2.55 Å) and 5 Si (1 at 2.53, 2 at 2.57 and 2 at 2.61 Å). Si3 has 5 Re (2 at 2.48, 1 at 2.50 and 2 at 2.84 Å) and 5 Si (2 at 2.61, 1 at 2.75 and 2 at 2.85 Å). Si5, Si7, Si10, Si12 and Si13 have 5 Re at 2.45 to 2.66 Å and 4 Si at 2.60 to 2.65 Å. Si6 has 4 Re (3 at 2.46 and 1 at 2.50 Å) and 4 Si (2 at 2.56 and 2 at 2.62 Å). Si8 has 5 Re (2 at 2.51, 1 at 2.54 and 2 at 2.59 Å) and 5 Si (2 at 2.57, 1 at 2.68 and 2 at 2.84 Å). Si11 has 4 Re (1 at 2.39, 2 at 2.47 and 1 at 2.74 Å) and 4 Si (2 at 2.56 and 2 at 2.85 Å). Si14 has 4 Re (1 at 2.38, 2 at 2.46 and 1 at 3.01 Å) and 4 Si (2 at 2.62 and 2 at 2.84 Å).", "Formation energy: −0.598 eV per atom, from hcp Re (space group P6_3/mmc) and Si (space group Fd-3m).", "Magnetism: no moments. No lower state came from starting with parallel spins.", "Band gap (revPBE+D3): none, as the valence and conduction bands overlap, by at least 0.23 eV. The density of states at the Fermi level, averaged over about 0.1 eV, is 0.06 per eV per atom."]}, "run_times": {"this_calculation": ["The learned potential PET-MAD, first guess at the structure, which DFT may not use (22 atoms): 14 s on 4 vCPUs (AMD EPYC).", "revPBE+D3 single point, 2 runs (22 atoms): 18 s (144 k-points, light settings) and 25 s (40 k-points, spin-polarised) on 4 vCPUs (AMD EPYC).", "revPBE+D3 single point, 3 runs (22 atoms): from 13 s (144 k-points, spin-polarised, light settings) to 41 s (400 k-points) on 16 vCPUs, summing to 70 s.", "revPBE+D3 relaxation (22 atoms, 144 k-points, 6 steps): 37 s on 16 vCPUs (Intel Xeon).", "revPBE+D3 single point with band energies, 3 runs (22 atoms, 225 k-points): from 19 s (bands at 24 k-points) to 49 s (bands at 301 k-points) on 16 vCPUs (Intel Xeon), summing to 89 s.", "s-dftd3, D3 dispersion energies at several volumes (22 atoms): 1 s on 4 vCPUs (AMD EPYC).", "Together these used 56 vCPU-minutes."]}}